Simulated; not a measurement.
{"formula": "RuPd2Pt8", "space_group": "C2/m", "property": "orbital make-up of the electronic states", "method": {"name": "r²SCAN, with Löwdin's projections of the states", "program": "our DFT code", "known_error": "In our tests on 61 crystals, our DFT code and VASP agreed within 0.05 eV on a centre and 1 point on a share nine times in ten, but another choice of orbitals often changes a share by 10 to 60% of itself, and typically moves a centre by 0.1 eV, or by 0.3 for an early metal's d and 0.7 for a metal's p."}, "notes": ["Our DFT code projects the states on free atoms' orbitals, made orthogonal by Löwdin's method, and our own script averages over energy, so counts and shares are approximate.", "A shell's centre is the mean energy of the middle 80% of its filled states, over all its element's atoms, and its marks are the means around their 10% and 90% points. Its count includes its share of the bonds, so a formally empty shell has one too.", "Energies are from the Fermi level, and states are counted down to −12 eV. A shell may have gaps between its marks, so its centre is a mean and needn't be a level. Weight in a distant band can pull a mark far out, and the centre too.", "Densities of states are of both spins, and are converged to about 5%, except beside narrow peaks and in dips. Those at the Fermi level are averaged over about 0.1 eV, so beside a steep edge they take in its tail.", "The rest of the states lies in shells that aren't named, such as most elements' outer s, or in no orbital, as between the atoms. Most metals' empty p shells aren't projected on, so their neighbours' counts and shares take in part of that weight.", "These states are calculated without spin–orbit coupling, which would split Pt 5d.", "The remaining notes are on the crystal's structure and ground state.", "The magnetic orders were compared without spin–orbit coupling, which is strong on Ru, and can change which is lowest.", "r²SCAN can give a metal moments that are too large, or that the real one lacks, and can choose the wrong order."], "structure": {"cell": {"a": 14.176, "b": 3.919, "c": 6.217, "beta": 105.24}, "sites": [["Ru", "2a", 0, 0, 0], ["Pd", "4i", 0.2746, 0, 0.3668], ["Pt", "4i", 0.0899, 0, 0.4451], ["Pt", "4i", 0.1807, 0, 0.9099], ["Pt", "4i", 0.3657, 0, 0.824], ["Pt", "4i", 0.4549, 0, 0.2713]], "relaxed_in": "r²SCAN", "starting_structure": "a calculated one from the Alexandria database"}, "values": {"filled_shells": {"Ru 4d": {"electrons_per_atom": 7.0, "centre_eV": -3.15, "lower_mark_eV": -6.2, "upper_mark_eV": -0.5}, "Pd 4d": {"electrons_per_atom": 9.2, "centre_eV": -2.81, "lower_mark_eV": -5.4, "upper_mark_eV": -0.6}, "Pt 5d": {"electrons_per_atom": 8.9, "centre_eV": -3.45, "lower_mark_eV": -6.0, "upper_mark_eV": -0.7}}, "states_at_the_fermi_level_per_eV_per_atom": 1.24, "mean_states_per_eV_per_atom_in_ranges_from_the_fermi_level": {"−1.5 to 0 eV": 1.29, "−0.3 to 0 eV": 1.4, "0 to 0.3 eV": 1.14, "0 to 1.5 eV": 0.65}, "shares_at_the_fermi_level_percent": {"Pt 5d": 69, "Pd 4d": 15, "Ru 4d": 11, "the rest": 5}, "states_at_the_fermi_level_per_eV_per_atom_of_its_element": {"Ru 4d": 1.52, "Pd 4d": 1.01, "Pt 5d": 1.17}}, "ground_state": {"method": "r²SCAN", "program": "our DFT code", "energy_above_hull_meV_per_atom": 11, "magnetic_order": "ferromagnetic"}, "notes_on_the_results": {"notes": ["Within 1.5 eV of the Fermi level the density of states, per eV and atom and averaged over about 0.1 eV, is highest (1.50) at −0.30 eV. Within 1.5 eV of the Fermi level it is lowest (0.26) at the upper end of that range."]}, "run_times": {"this_property": ["Our DFT code, r²SCAN single point with density of states (11 atoms, 600 k-points, 3,179-point k-mesh for the density of states, spin-polarised): 6.0 min on 16 vCPUs (Intel Xeon)."]}}